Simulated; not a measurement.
{"formula": "CsZnFe2Cl8", "space_group": "C2/m", "property": "Bader charges", "method": {"name": "r²SCAN+U+rVV10 (U = 2.5 eV on Fe), with Bader's analysis of the density", "program": "our DFT code", "known_error": "In our tests on over 100 crystals, our DFT code's and VASP's mean charges of an element differed by 0.01 e in the median, and by about 0.3 e at most, in perchlorates, where our DFT code's match a calculation with all the electrons."}, "notes": ["Sites are numbered by element in the order of the structure's list, and are given only where an element's atoms differ by 0.05 e or more.", "A Bader charge is not an oxidation state: in a salt it's usually smaller, and in an alloy it also counts how the atoms share the space.", "Our own script averages the atoms' charges, and gives any maximum of the density on a bond between two like atoms of a non-metal or metalloid to those atoms.", "Electrons between the atoms, as in an electride, count as an atom's unless the density has a maximum there.", "The remaining notes are on the crystal's structure and ground state.", "r²SCAN+U+rVV10 can choose the wrong magnetic order, or give one to a crystal that really has none."], "caution": "The crystal's structure or ground state is in some doubt; see the notes after the results.", "values": {"mean_charges_e": {"Cs": 0.9, "Zn": 1.24, "Fe": 1.49, "Cl": -0.64}, "charges_of_unlike_sites_e": {"Cl1": -0.61, "Cl2": -0.66, "Cl3": -0.65}, "mean_basin_volumes_Å3": {"Cs": 38.3, "Zn": 10.3, "Fe": 12.2, "Cl": 30.6}}, "structure": {"cell": {"a": 10.184, "b": 6.981, "c": 9.43, "beta": 101.82}, "sites": [["Cs", "2a", 0, 0, 0], ["Zn", "2c", 0, 0, 0.5], ["Fe", "4i", 0.3971, 0, 0.6995], ["Cl", "4i", 0.2356, 0, 0.494], ["Cl", "4i", 0.3267, 0, 0.9073], ["Cl", "8j", 0.0384, 0.2473, 0.6924]], "relaxed_in": "r²SCAN+U+rVV10 (U = 2.5 eV on Fe)", "starting_structure": "a calculated one from the Alexandria database"}, "ground_state": {"method": "r²SCAN+U+rVV10", "program": "our DFT code", "energy_above_hull_meV_per_atom": 101, "magnetic_order": "ferromagnetic", "kind_of_order_is_decided_in_this_method": false}, "notes_on_the_results": {"notes": ["The basins leave out 3% of the cell, where the density is under 0.001 electrons per bohr³.", "The remaining notes are on the crystal's structure and ground state.", "The magnetic order is undecided, since the lowest states are too close to rank with confidence.", "The ground state's Fermi level lies about 0.1 eV above a gap of about 1.2 eV, with 1 electron between them for every 12 atoms, and about 0.1 eV below a gap of about 1.4 eV, with 1 hole between them for every 12 atoms.", "The crystal comes out as a metal with its U, which suits insulators: a U favours moments, and an order of charges or orbitals that would open a gap can be missed."]}, "run_times": {"this_property": ["Our DFT code, r²SCAN+U+rVV10 single point with Bader charges (12 atoms, 288 k-points, spin-polarised): 2.1 min on 16 vCPUs (Intel Xeon)."]}}